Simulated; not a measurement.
{"formula": "WIr2Pt4", "space_group": "C2/m", "property": "orbital make-up of the electronic states", "method": {"name": "r²SCAN, with Löwdin's projections of the states", "program": "our DFT code", "known_error": "In our tests on 61 crystals, our DFT code and VASP agreed within 0.05 eV on a centre and 1 point on a share nine times in ten, but another choice of orbitals often changes a share by 10 to 60% of itself, and typically moves a centre by 0.1 eV, or by 0.3 for an early metal's d and 0.7 for a metal's p."}, "notes": ["Our DFT code projects the states on free atoms' orbitals, made orthogonal by Löwdin's method, and our own script averages over energy, so counts and shares are approximate.", "A shell's centre is the mean energy of the middle 80% of its filled states, over all its element's atoms, and its marks are the means around their 10% and 90% points. Its count includes its share of the bonds, so a formally empty shell has one too.", "Energies are from the Fermi level, and states are counted down to −12 eV, or −17 for W 5d. A shell may have gaps between its marks, so its centre is a mean and needn't be a level. Weight in a distant band can pull a mark far out, and the centre too.", "Densities of states are of both spins, and are converged to about 5%, except beside narrow peaks and in dips. Those at the Fermi level are averaged over about 0.1 eV, so beside a steep edge they take in its tail.", "The rest of the states lies in shells that aren't named, such as most elements' outer s, or in no orbital, as between the atoms. Most metals' empty p shells aren't projected on, so their neighbours' counts and shares take in part of that weight.", "These states are calculated without spin–orbit coupling, which would split Ir 5d, Pt 5d and W 5d."], "structure": {"cell": {"a": 8.745, "b": 3.895, "c": 6.238, "beta": 99.03}, "sites": [["W", "2a", 0, 0, 0], ["Ir", "4i", 0.2885, 0, 0.8715], ["Pt", "4i", 0.1488, 0, 0.4188], ["Pt", "4i", 0.4355, 0, 0.2826]], "relaxed_in": "r²SCAN", "starting_structure": "a calculated one from the Alexandria database"}, "values": {"filled_shells": {"W 5d": {"electrons_per_atom": 4.8, "centre_eV": -3.83, "lower_mark_eV": -6.9, "upper_mark_eV": -0.9}, "Ir 5d": {"electrons_per_atom": 7.9, "centre_eV": -3.55, "lower_mark_eV": -6.6, "upper_mark_eV": -0.8}, "Pt 5d": {"electrons_per_atom": 8.9, "centre_eV": -3.94, "lower_mark_eV": -6.6, "upper_mark_eV": -1.1}}, "states_at_the_fermi_level_per_eV_per_atom": 0.75, "mean_states_per_eV_per_atom_in_ranges_from_the_fermi_level": {"−1.5 to 0 eV": 0.9, "−0.3 to 0 eV": 0.81, "0 to 0.3 eV": 0.84, "0 to 1.5 eV": 0.67}, "shares_at_the_fermi_level_percent": {"Pt 5d": 51, "Ir 5d": 30, "W 5d": 10, "the rest": 9}, "states_at_the_fermi_level_per_eV_per_atom_of_its_element": {"W 5d": 0.55, "Ir 5d": 0.8, "Pt 5d": 0.67}}, "ground_state": {"method": "r²SCAN", "program": "our DFT code", "energy_above_hull_meV_per_atom": 62, "magnetic_order": "none"}, "notes_on_the_results": {"notes": ["Within 1.5 eV of the Fermi level the density of states, per eV and atom and averaged over about 0.1 eV, is highest (1.10) at −1.30 eV. Within 1.5 eV of the Fermi level it is lowest (0.44) at +1.25 eV."]}, "run_times": {"this_property": ["Our DFT code, r²SCAN single point with density of states (7 atoms, 600 k-points, 3,971-point k-mesh for the density of states): 35 s on 16 vCPUs (AMD EPYC)."]}}